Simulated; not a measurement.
{"formula": "Li2AuIn", "space_group": "F-43m", "property": "Seebeck coefficient against doping and temperature", "of": {"carriers": "electrons"}, "method": {"name": "Boltzmann equation at a constant relaxation time, on HSE06's bands with spin–orbit coupling, as our own script fitted them to its levels and r²SCAN's", "program": "The DFT code and BoltzTraP2 26.3.1", "known_error": "In our tests on five undoped semimetals at 300 K, it had the wrong sign in two, and missed the measured coefficients by 8 to 79 μV/K, while it gave another, Fe₂VAl, a false gap of about 1 eV. In later tests with the DFT code on ScAs and WSi₂, whose bands overlap by over 1 eV, it had the right signs, and missed their small coefficients by up to 7 μV/K. Our only test on a doped crystal whose bands overlap by over 0.1 eV in r²SCAN was Cu₃SbSe₄, which is really a semiconductor, and there it missed measured coefficients by up to 370 μV/K."}, "notes": ["Each mass is that of one parabolic band with as many electrons and the same conductivity or Seebeck coefficient. Those are of the electrons alone, and count the undoped crystal's own among them. The Seebeck mass is null where no such band was found.", "While one sign of carrier conducts, the coefficient depends on how the relaxation time changes with energy, and not on its length. The second set of values has scattering in proportion to the density of states, which in doped crystals missed measurements by more, nearly always falling short, and sometimes had the wrong sign. Among undoped semimetals it had the measured sign in CoSi, NbP, NbAs, TaAs and ScAs, but on r²SCAN's bands not in Fe₂VAl.", "Doping only moves the Fermi level in the static crystal's bands, which is crude at 10²¹ per cm³. Phonon drag and polarons are left out, and whether the crystal can be so doped or so heated isn't calculated."], "caution": "Some of these results are doubtful; see the notes after them.", "structure": {"cell": {"a": 6.478}, "sites": [["Li", "4a", 0, 0, 0], ["Li", "4c", 0.25, 0.25, 0.25], ["Au", "4b", 0.5, 0.5, 0.5], ["In", "4d", 0.75, 0.75, 0.75]], "relaxed_in": "r²SCAN", "starting_structure": "a measured one from the Crystallography Open Database"}, "values": {"net_doping_per_cm3": [1e+18, 1e+19, 1e+20, 1e+21], "seebeck_coefficient_microvolt_per_K": {"300 K": [0, 0, 0, 0], "600 K": [0, 0, 0, 0], "900 K": [-1, -1, -1, 0]}, "seebeck_coefficient_with_scattering_by_density_of_states_microvolt_per_K": {"300 K": [-2, -2, -2, -2], "600 K": [-4, -3, -3, -3], "900 K": [-5, -5, -5, -5]}, "conductivity_over_relaxation_time_1e18_per_ohm_m_s": {"300 K": [1200, 1200, 1200, 1200], "600 K": [1200, 1200, 1200, 1200], "900 K": [1200, 1200, 1200, 1200]}, "undoped_seebeck_coefficient_microvolt_per_K": {"300 K": 0, "600 K": 0, "900 K": -1}, "undoped_seebeck_coefficient_with_scattering_by_density_of_states_microvolt_per_K": {"300 K": -2, "600 K": -4, "900 K": -5}, "undoped_conductivity_over_relaxation_time_1e18_per_ohm_m_s": {"300 K": 1200, "600 K": 1200, "900 K": 1200}, "undoped_carriers_of_each_sign_per_cm3": {"300 K": 1.1e+22, "600 K": 1.1e+22, "900 K": 1.1e+22}, "fermi_level_above_the_conduction_band_bottom_eV": {"300 K": [1.4, 1.4, 1.41, 1.46], "600 K": [1.4, 1.4, 1.41, 1.46], "900 K": [1.4, 1.4, 1.41, 1.47]}, "conductivity_mass_in_electron_masses": {"300 K": [0.69, 0.69, 0.69, 0.7], "600 K": [0.69, 0.69, 0.69, 0.7], "900 K": [0.69, 0.69, 0.69, 0.7]}, "seebeck_mass_in_electron_masses": {"300 K": [null, null, null, null], "600 K": [0.48, 0.48, 0.48, 0.45], "900 K": [0.49, 0.49, 0.48, 0.46]}, "highest_power_factor_over_relaxation_time_1e10_W_per_m_K2_s": {"300 K": 0.0061, "600 K": 0.02, "900 K": 0.044}, "doping_at_that_power_factor_per_cm3": {"300 K": 1e+17, "600 K": 1e+17, "900 K": 1e+17}, "seebeck_coefficient_at_that_power_factor_microvolt_per_K": {"300 K": 0, "600 K": 0, "900 K": -1}, "overlap_of_these_bands_eV": 5.43}, "ground_state": {"method": "r²SCAN", "program": "dft", "energy_above_hull_meV_per_atom": 0, "magnetic_order": "none"}, "notes_on_the_results": {"notes": ["The bands are r²SCAN's, corrected by a fit to HSE06's own levels at 78 k-points. Near the edges the fit misses a point that is left out of it by about 16 meV, on average.", "The bands have an overlap of 5.43 eV, against an overlap of 5.09 eV in r²SCAN with spin–orbit coupling. A narrow gap or an overlap can change much with the method, and these results with it.", "Within 0.3 eV of their bottom, the conduction bands have minima at W (6 valleys). Valleys with a barrier of under 15 meV between them count as one.", "BoltzTraP2 interpolated the bands from 636 k-points that symmetry leaves distinct, and misses further points in and around the overlap by about 3 meV.", "If the real crystal has a gap, even HSE06 may leave it too narrow or closed, since the structure was relaxed without one, which can move the bonds that set it.", "The undoped crystal's own electrons and holes change the coefficient by 10 μV/K or more up to 10²¹ per cm³ at 300 K, up to 10²¹ at 600 K and up to 10²¹ at 900 K, and the second set's often at heavier doping and lower temperature too. Those values hang on the overlap, and on giving electrons and holes the same relaxation time.", "The undoped values hang on the overlap, and the coefficient above all on the assumption that electrons and holes have the same relaxation time.", "The highest power factor is sought among the dopings of 10¹⁷ to 10²¹ per cm³ that give the coefficient the carriers' own sign, and leave the Fermi level within 0.5 eV of the overlap. At 300, 600 and 900 K it is still rising at one of those limits. At 300, 600 and 900 K its coefficient is under 100 μV/K in size, so the carriers' own conduction of heat would leave a poor thermoelectric."]}, "run_times": {"this_property": ["r²SCAN+SOC single point with band energies, 4 runs (4 atoms, 9×9×9 k-mesh): from 11 s (bands at 10 k-points) to 18 s (bands at 29 k-points) on 4 vCPUs, summing to 58 s.", "r²SCAN+SOC single point with band energies, 3 runs (4 atoms, 9×9×9 k-mesh): from 10 s (bands at 136 k-points) to 15 s (bands at 242 k-points) on 16 vCPUs (AMD EPYC), summing to 36 s.", "Gaussian-process model of a hybrid's correction to the bands, 4 runs: 2 to 3 s each on 4 vCPUs (AMD EPYC), summing to 9 s.", "HSE06+SOC single point with band energies, 3 runs (4 atoms, 5×5×5 k-mesh, light settings): from 29 s (bands at 20 k-points) to 50 s (bands at 28 k-points) on 16 vCPUs (AMD EPYC), summing to 2.0 min.", "BoltzTraP2, band interpolation and Boltzmann transport (4 atoms, 14 bands, 636 irreducible k-points): 40 s on 4 vCPUs (AMD EPYC).", "BoltzTraP2, band interpolation and search for valleys (4 atoms, 14 bands, 636 irreducible k-points): 31 s on 4 vCPUs (AMD EPYC).", "Together these used 50 vCPU-minutes."]}}